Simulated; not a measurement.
{"formula": "La2NiTiO6", "space_group": "P2_1/c", "property": "vacancy", "of": {"defect": "O vacancy", "site": ["O", "4e", 0.2521, 0.72, 0.4578], "charge": 0}, "method": {"name": "r²SCAN+U (U = 2.4 eV on Ni and 1.4 eV on Ti) supercell, relaxed in a fixed cell", "program": "dft", "known_error": ""}, "notes": ["It is in an antiferromagnetic supercell of 80 atoms that repeats every 11.1 Å.", "With a U, the energy of elemental O has a shift that is fitted to measured formation enthalpies.", "In the compound the chemical potential of O is at most its element's, and wherever it is lower, the vacancy costs less by as much.", "Only the neutral defect was calculated, though in a crystal with a gap a charged one may cost less.", "An element's sites are numbered in the order in which the structure lists them.", "The remaining notes are on the crystal's structure and ground state.", "In our tests on oxides of divalent Mn or Ni, the gap in r²SCAN with a U was mostly too narrow, by up to 1.8 eV.", "r²SCAN+U can choose the wrong magnetic order, or give one to a crystal that really has none."], "values": {"formation_energy_with_its_atom_put_in_its_element_eV": 6.0, "element_as": "O₂'s fitted energy", "change_of_net_moment_muB": 0.0}, "structure": {"cell": {"a": 5.552, "b": 5.588, "c": 9.622, "beta": 125.27}, "sites": [["La", "4e", 0.2422, 0.0353, 0.7492], ["Ni", "2a", 0, 0, 0], ["Ti", "2d", 0.5, 0, 0.5], ["O", "4e", 0.1808, 0.2066, 0.4596], ["O", "4e", 0.2521, 0.72, 0.4578], ["O", "4e", 0.3348, 0.0176, 0.2571]], "relaxed_in": "r²SCAN+U (U = 2.4 eV on Ni and 1.4 eV on Ti)", "starting_structure": "a calculated one from the Open Quantum Materials Database"}, "ground_state": {"method": "r²SCAN+U", "program": "dft", "energy_above_hull_meV_per_atom": 0, "magnetic_order": "antiferromagnetic"}, "notes_on_the_results": {"notes": ["Of the sites that DFT relaxed, the cheapest is O2.", "Relaxing moves the nearest atoms: 1 Ti by 0.05 Å outwards; 1 Ni by 0.15 Å inwards.", "The crystal's gap in r²SCAN+U is 3.50 eV, and the vacancy leaves 1.0 electrons in it, about 2.0 eV above the valence band, and 1.0 electrons in it, about 2.4 eV above the valence band. Further filled levels lie up to about 0.2 eV above the valence band.", "Taken as a simple anion's, the vacancy frees two electrons. A U can hold them on single atoms, so relaxations were started with them on chosen atoms, and with none chosen. In the lowest, they go partly to 1 Ni at 2.1 Å from the empty site. The moment within that atom's sphere is 1.4 μB, against 1.7 in the crystal. Every start ended in that state. Other placements may be lower.", "A learned potential (PET-OMat) gave DFT its first guesses, and found no other low minimum by pushing the atoms around this vacancy. Also relaxed: O3, 0.02 eV higher (its largest move is Ni's 0.14 Å and its highest filled level lies about 2.4 eV above the valence band); O1, 0.06 eV higher (its largest move is Ni's 0.16 Å and its highest filled level lies about 2.4 eV above the valence band)."]}, "run_times": {"this_property": ["The learned potential PET-OMat, relaxations of a supercell with a vacancy (79 atoms, 3 defect positions): 63 s on 16 vCPUs (AMD EPYC).", "r²SCAN+U single point, 6 runs (79 atoms, spin-polarised): from 52 s (6 k-points) to 2.1 min (16 k-points) on 16 vCPUs (AMD EPYC), summing to 8.3 min.", "r²SCAN+U relaxation in a fixed cell, 10 runs (6 k-points, spin-polarised): from 55 s (80 atoms, 5 steps) to 3.0 min (79 atoms, 6 steps) on 16 vCPUs (AMD EPYC), summing to 20 min.", "r²SCAN+U single point, 2 runs (40 atoms, spin-polarised): 69 s (12 k-points) and 1.7 min (32 k-points) on 4 vCPUs (Intel Xeon Platinum 8488C).", "Together these used 8.1 vCPU-hours.", "Its runs, timed or not, include those on the perfect crystal, but not any shared ones behind its element's energy."]}}